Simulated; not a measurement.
{"formula": "VS2", "space_group": "I-4m2", "property": "band gap", "method": {"name": "HSE06, without phonons or spin–orbit coupling", "program": "dft", "known_error": "In our tests on 44 magnetic insulators of 3d metals, HSE06 missed the measured gap, mostly an edge of absorption, by 0.7 eV on average, and was usually too wide."}, "notes": ["The least direct gap is taken within one spin.", "HSE06's band edges were sought on its k-mesh, at points where the ground state's bands lie at or near their edges, and where its own levels pointed to a narrower gap. So a place that symmetry doesn't fix is usually taken from those bands, and is only rough.", "HSE06 can open a false gap in a magnetic chalcogenide, pnictide or intermetallic compound of V, Cr, Fe, Co or Ni that is really a metal, or make a real gap far too wide: in one of our tests three times the measured one.", "Coordinates of k are in the reciprocal axes of the conventional cell.", "The remaining notes are on the crystal's structure and ground state.", "Without a U, r²SCAN can turn an insulating sulfide or selenide with moments into a metal, as r²SCAN did GaV₄S₈ in our tests, though most such metals had no gap in HSE06 either.", "r²SCAN can give a metal moments that are too large, or that the real one lacks, and can choose the wrong order."], "caution": "Some of these results are doubtful; see the notes after them.", "values": {"band_gap_eV": 0.31, "gap_type": "indirect", "valence_top_at": "near k = (0.4, 0, 0.67)", "conduction_bottom_at": "Γ", "least_direct_gap_eV": 0.48, "least_direct_gap_at": "near k = (0.06, 0, 0.02)"}, "structure": {"cell": {"a": 6.746, "c": 9.634}, "sites": [["V", "8i", 0.2263, 0, 0.1463], ["S", "8i", 0.2513, 0, 0.8807], ["S", "8i", 0.2615, 0, 0.3771]], "relaxed_in": "r²SCAN", "starting_structure": "a calculated one from the Materials Project"}, "ground_state": {"method": "r²SCAN", "program": "dft", "energy_above_hull_meV_per_atom": 63, "band_gap_eV": 0.0, "magnetic_order": "ferromagnetic"}, "notes_on_the_results": {"notes": ["Both edges belong to the majority spin.", "HSE06's state is the lower of two that were found with the d or f orbitals filled differently, by 12 meV per atom.", "The remaining notes are on the crystal's structure and ground state.", "The crystal's relaxation began in space group Fd-3m with 12 atoms in the primitive cell, and didn't keep that symmetry.", "Another structure of this formula, one from the Materials Project in space group P6_3/mmc, lies 46 meV per atom below the crystal."]}, "run_times": {"this_property": ["HSE06 single point with band energies, 6 runs (12 atoms, 75 k-points, spin-polarised): from 1.7 min (bands at 12 k-points) to 4.2 min (bands at 17 k-points) on 16 vCPUs (Intel Xeon), summing to 16 min.", "PBEsol+U single point (12 atoms, 16 k-points, spin-polarised): 10 s on 4 vCPUs (Intel Xeon).", "PBEsol+U search for the lowest filling of the orbitals (12 atoms, 16 k-points, spin-polarised, light settings): 4.5 min on 4 vCPUs (Intel Xeon).", "PBEsol+U single point, 3 runs (12 atoms, 16 k-points, spin-polarised): 8 to 37 s each on 4 vCPUs (Intel Xeon), summing to 67 s.", "Together these used 4.6 vCPU-hours."]}}